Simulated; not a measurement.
{"formula": "Ba4Se", "space_group": "Pm-3m", "property": "plasma frequency and Fermi velocity", "method": {"name": "r²SCAN+rVV10", "program": "The DFT code and BoltzTraP2 26.3.1", "known_error": "In our tests on 28 metals, its plasma frequencies missed the measured ones by 13% in the median and were mostly too high, most of all in the magnets Fe and FeSn, at 1.7 and 2.6 times the measured."}, "notes": ["BoltzTraP2 interpolated the bands from 20 irreducible k-points. The sums over the Fermi surface are at 300 K, without spin–orbit coupling. The plasma frequency is Drude's, unscreened. All electrons are taken to have one mean free path λ, which isn't calculated. Correlations that make electrons heavier are left out.", "These are the figures of the magnetic order that is given, and can change much with that order."], "caution": "The crystal's structure or ground state is in some doubt; see the notes after the results.", "structure": {"cell": {"a": 6.514}, "sites": [["Ba", "1a", 0, 0, 0], ["Ba", "3c", 0, 0.5, 0.5], ["Se", "1b", 0.5, 0.5, 0.5]], "relaxed_in": "r²SCAN+rVV10", "starting_structure": "a calculated one from the Alexandria database"}, "values": {"plasma_frequency_eV": 1.86, "rms_fermi_velocity_1e5_m_per_s": 2.6, "resistivity_times_mean_free_path_1e-16_ohm_m2": 38.0}, "ground_state": {"method": "r²SCAN+rVV10", "program": "dft", "energy_above_hull_meV_per_atom": 118, "magnetic_order": "antiferromagnetic"}, "notes_on_the_results": {"notes": ["On their own k-mesh, these sums have 1.08 states per eV and atom at the Fermi level.", "The remaining notes are on the crystal's structure and ground state.", "Only some starts reach its moments, and DFT often gives such a metal moments that the real one lacks, so this one's may not be real."]}, "run_times": {"this_property": ["r²SCAN+rVV10 single point with band energies, 3 runs (10 atoms, 6×6×6 k-mesh, spin-polarised): from 23 s (bands at 10 k-points) to 81 s (bands at 320 k-points) on 16 vCPUs (Intel Xeon), summing to 2.1 min.", "BoltzTraP2, band interpolation and Boltzmann transport, 2 runs (10 atoms, 16 bands): 4 s (10 irreducible k-points) and 4 s (20 irreducible k-points) on 4 vCPUs (AMD EPYC).", "Together these used 35 vCPU-minutes."]}}